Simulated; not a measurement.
{"formula": "ScZr2Fe", "space_group": "Pnma", "property": "orbital make-up of the electronic states", "method": {"name": "r²SCAN, with Löwdin's projections of the states", "program": "our DFT code", "known_error": "In our tests on 61 crystals, our DFT code and VASP agreed within 0.05 eV on a centre and 1 point on a share nine times in ten, but another choice of orbitals often changes a share by 10 to 60% of itself, and typically moves a centre by 0.1 eV, or by 0.3 for an early metal's d and 0.7 for a metal's p."}, "notes": ["Our DFT code projects the states on free atoms' orbitals, made orthogonal by Löwdin's method, and our own script averages over energy, so counts and shares are approximate.", "A shell's centre is the mean energy of the middle 80% of its filled states, over all its element's atoms, and its marks are the means around their 10% and 90% points. Its count includes its share of the bonds, so a formally empty shell has one too.", "Energies are from the Fermi level, and states are counted down to −12 eV, or −17 for Sc 3d and Zr 4d. A shell may have gaps between its marks, so its centre is a mean and needn't be a level. Weight in a distant band can pull a mark far out, and the centre too.", "Densities of states are of both spins, and are converged to about 5%, except beside narrow peaks and in dips. Those at the Fermi level are averaged over about 0.1 eV, so beside a steep edge they take in its tail.", "The rest of the states lies in shells that aren't named, such as most elements' outer s, or in no orbital, as between the atoms. Most metals' empty p shells aren't projected on, so their neighbours' counts and shares take in part of that weight.", "The d shell of Sc is wide enough to take in part of the neighbours' states, so its weight in the filled states and at the Fermi level can be too high.", "The remaining notes are on the crystal's structure and ground state.", "r²SCAN puts the magnetic metals Cr, Fe and Co too low in energy beside many of their compounds, so one that has been made can seem unstable, most of all where that element is among its competing phases.", "r²SCAN can give a metal moments that are too large, or that the real one lacks, and can choose the wrong order."], "values": {"filled_shells": {"Sc 3d": {"electrons_per_atom": 1.8, "centre_eV": -1.46, "lower_mark_eV": -2.9, "upper_mark_eV": -0.3}, "Zr 4d": {"electrons_per_atom": 3.2, "centre_eV": -1.67, "lower_mark_eV": -3.1, "upper_mark_eV": -0.4}, "Fe 3d": {"electrons_per_atom": 6.9, "centre_eV": -1.93, "lower_mark_eV": -2.9, "upper_mark_eV": -0.8}}, "states_at_the_fermi_level_per_eV_per_atom": 1.05, "mean_states_per_eV_per_atom_in_ranges_from_the_fermi_level": {"−1.5 to 0 eV": 1.18, "−0.3 to 0 eV": 0.84, "0 to 0.3 eV": 1.04, "0 to 1.5 eV": 1.2}, "shares_at_the_fermi_level_percent": {"Zr 4d": 48, "Sc 3d": 20, "Fe 3d": 18, "the rest": 14}, "states_at_the_fermi_level_per_eV_per_atom_of_its_element": {"Sc 3d": 0.85, "Zr 4d": 1.0, "Fe 3d": 0.77}}, "structure": {"cell": {"a": 6.359, "b": 8.871, "c": 5.797}, "sites": [["Sc", "4c", 0.0329, 0.25, 0.1323], ["Zr", "8d", 0.1772, 0.0617, 0.6768], ["Fe", "4c", 0.391, 0.25, 0.9345]], "relaxed_in": "r²SCAN", "starting_structure": "a calculated one from the Alexandria database"}, "ground_state": {"method": "r²SCAN", "program": "our DFT code", "energy_above_hull_meV_per_atom": 144, "magnetic_order": "antiferromagnetic"}, "notes_on_the_results": {"notes": ["Within 1.5 eV of the Fermi level the density of states, per eV and atom and averaged over about 0.1 eV, is highest (1.55) at −1.35 eV. Within 1.5 eV of the Fermi level it is lowest (0.53) at −0.30 eV."]}, "run_times": {"this_property": ["Our DFT code, r²SCAN single point with density of states (16 atoms, 144 k-points, 1,056-point k-mesh for the density of states, spin-polarised): 5.0 min on 16 vCPUs (AMD EPYC)."]}}